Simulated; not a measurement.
{"formula": "MnFe3", "space_group": "P6_3/mmc", "property": "vacancy", "of": {"defect": "Fe vacancy", "charge": 0}, "method": {"name": "r²SCAN supercell, relaxed in a fixed cell", "program": "dft", "known_error": "In 25 pure metals the vacancy's energy was 0.3 eV from the measured one on average and up to 1.1 eV off; no alloy or metallic compound was checked, and of magnetic compounds only two oxides, whose O vacancies were 0.3 and 0.9 eV too high."}, "notes": ["The remaining notes are on the crystal's structure and ground state.", "r²SCAN puts the magnetic metals Cr, Fe and Co too low in energy beside many of their compounds, so one that has been made can seem unstable, most of all where that element is among its competing phases.", "r²SCAN can give a metal moments that are too large, or that the real one lacks, and can choose the wrong order."], "caution": "The crystal's structure or ground state is in some doubt; see the notes after the results.", "structure": {"cell": {"a": 5.168, "c": 4.175}, "sites": [["Mn", "2c", "1/3", "2/3", 0.25], ["Fe", "6h", 0.8414, 0.6828, 0.25]], "relaxed_in": "r²SCAN", "starting_structure": "a calculated one from the Open Quantum Materials Database"}, "values": {"formation_energy_with_its_atom_put_in_its_element_eV": null, "element_as": null, "change_of_net_moment_muB": null}, "ground_state": {"method": "r²SCAN", "program": "dft", "energy_above_hull_meV_per_atom": 164, "magnetic_order": "ferrimagnetic"}, "notes_on_the_results": {"notes": ["Its energy isn't settled. The crystal itself has a lower form, into which the defect lets it relax. With the atom put back, the supercell of 64 atoms relaxes to 8 meV per atom under the crystal, or 0.53 eV in all. There Fe has moved furthest, by 0.14 Å, and to within 0.1 Å the space group is Pnma. In a metal, so small a gain may come from the sampling of k-points. In a supercell of 64 atoms that repeats every 9.8 Å, the calculation gave 1.55 eV for the vacancy, against ferromagnetic bcc Fe (space group Im-3m). The vacancy is set against the supercell relaxed without it, which lies 0.53 eV under the undistorted crystal. The cell's net moment changed by −0.06 μB. A lone vacancy's energy in this crystal may be very different, so nothing here counts as a value. A learned potential (PET-OMat) gave DFT its first guess.", "The remaining notes are on the crystal's structure and ground state.", "Another structure of this formula, one from the Materials Project in space group P4/mmm, lies 85 meV per atom below the crystal."]}, "run_times": {"this_property": ["The learned potential PET-OMat, relaxations of a supercell with a vacancy (63 atoms, 1 defect position): 23 s on 16 vCPUs (AMD EPYC).", "r²SCAN relaxation in a fixed cell, 2 runs (3×3×3 k-mesh, spin-polarised): 3.6 min (64 atoms, 6 steps) and 5.9 min (63 atoms, 8 steps) on 16 vCPUs (Intel Xeon).", "r²SCAN single point, 4 runs (spin-polarised): from 34 s (8 atoms, 1,728 k-points) to 12 min (64 atoms, 6×6×6 k-mesh) on 16 vCPUs (Intel Xeon), summing to 25 min.", "r²SCAN single point (8 atoms, 216 k-points, spin-polarised): 17 s on 4 vCPUs (Intel Xeon).", "Together these used 9.2 vCPU-hours.", "Its runs, timed or not, include those on the perfect crystal, but not any shared ones behind its element's energy."]}}